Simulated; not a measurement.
{"formula": "LiCrP2O7", "space_group": "P2_1", "property": "lattice thermal conductivity", "of": {"temperature_K": 300}, "method": {"name": "the phonons' Boltzmann equation with three-phonon, four-phonon and isotope scattering but none by spins, and wave-like tunnelling between branches, on forces from r²SCAN+U", "program": "The DFT code, phono3py 4.13 and FourPhonon 1.3, with our own scripts for the force constants", "known_error": "In our test of r²SCAN near 300 K on 44 crystals that are bonded in three dimensions, it lay typically 13% above single crystals' measured values and 50% above polycrystals', and one in ten was off by a factor of 2. None of those was a metal or a magnet, or held hydrogen."}, "notes": ["The conductivity is a mean over directions, for the perfect lattice as it is at 0 K, whether or not that survives to this temperature.", "The force constants were fitted to the forces in 142 randomly displaced supercells, with Born charges found by perturbation theory with PBEsol+U, on the crystal as relaxed in that, with a U of 2.8 eV on Cr.", "The forces are those of the ferromagnetic state that was calculated, at 0 K. Heat that the spins carry is left out, and so is their scattering of phonons. That scattering would lower the lattice's part, above all where the spins are disordered. In our test at 300 K, MnF₂, MnO and MnTe, and NiO and Fe₂O₃ with a U, came out at 0.7 to 1.4 times their measured conductivities, but Cr₂O₃ at 3.4 times.", "The strongest bonds set the cubic forces' share, which says little of a loosely held atom.", "The carriers' medians are weighted by the heat that each mode carries, and that of the free path needn't be the product of the other two. These medians follow whichever modes still carry the heat, so more scattering can raise them.", "Branches are counted from the lowest at each wavevector.", "The phonons' mesh has 315 wavevectors, and a listed mode's share of the heat is that of all its equivalent wavevectors together. The modes nearest Γ also stand for the longer waves that the mesh misses, so their shares, and those of the lowest frequencies, depend on the mesh.", "Tunnelling between branches is in the conductivity, and is left out of the shares of the heat and of the medians.", "An element's sites are numbered in the order in which the structure lists them.", "The heat capacity and the diffusivity too are the vibrations' alone.", "Wavevectors q are in the reciprocal axes of the conventional cell.", "The remaining notes are on the crystal's structure and ground state.", "In our tests on oxides, the gap in r²SCAN with a U missed measured ones by 0.5 eV on average, and was about as often too wide as too narrow.", "r²SCAN+U can choose the wrong magnetic order, or give one to a crystal that really has none."], "caution": "The crystal's structure or ground state is in some doubt; see the notes after the results.", "values": {"conductivity_W_per_m_K": 5.9, "conductivity_by_axis_W_per_m_K": {"a": 7.1, "b": 5.7, "c": 5.7}, "principal_conductivities_W_per_m_K": [4.7, 5.7, 7.3], "isotopically_pure_conductivity_W_per_m_K": 5.9, "conductivity_in_100_nm_grains_W_per_m_K": 3.6, "conductivity_by_axis_within_one_100_nm_grain_W_per_m_K": {"a": 4.2, "b": 3.4, "c": 3.4}, "frequency_below_which_heat_is_carried_in_100_nm_grains_cm-1": {"50%": 79, "90%": 210}, "percent_of_heat_by_the_lowest_three_branches_in_100_nm_grains": 70, "lattice_thermal_diffusivity_mm2_per_s": 2.6, "isochoric_heat_capacity_MJ_per_m3_K": 2.28, "heat_carriers": {"median_free_path_nm": 76, "median_speed_km_per_s": 3.8, "median_lifetime_ps": 15, "percent_of_heat_capacity_that_carries_half_the_heat": 0.44}, "frequency_below_which_heat_is_carried_cm-1": {"50%": 63, "90%": 156}, "percent_of_heat_by_frequency_cm-1": {"0 to 50": 33, "50 to 75": 31, "75 to 100": 15, "100 to 125": 7, "125 to 150": 4, "150 to 175": 3, "175 to 200": 1, "200 to 225": 1, "225 to 250": 1, "over 250": 5}, "percent_of_heat_by_branch": {"1": 28, "2": 30, "3": 25, "4": 3, "5": 2, "6": 2, "7 to 66": 11}, "modes_that_carry_the_most_heat": [{"branch": 3, "at": "q = (1/9, 0, 0)", "equivalent_wavevectors": 2, "frequency_cm-1": 54, "speed_km_per_s": 7.0, "lifetime_ps": 28, "percent_of_heat": 4.7}, {"branch": 3, "at": "q = (0, 1/5, 0)", "equivalent_wavevectors": 2, "frequency_cm-1": 54, "speed_km_per_s": 5.8, "lifetime_ps": 30, "percent_of_heat": 3.9}, {"branch": 1, "at": "q = (0, 0, 1/7)", "equivalent_wavevectors": 2, "frequency_cm-1": 27, "speed_km_per_s": 3.6, "lifetime_ps": 86, "percent_of_heat": 3.4}, {"branch": 1, "at": "q = (1/9, 0, 0)", "equivalent_wavevectors": 2, "frequency_cm-1": 32, "speed_km_per_s": 4.2, "lifetime_ps": 56, "percent_of_heat": 3.4}, {"branch": 2, "at": "q = (0, 1/5, 0)", "equivalent_wavevectors": 2, "frequency_cm-1": 44, "speed_km_per_s": 5.2, "lifetime_ps": 30, "percent_of_heat": 3.1}, {"branch": 3, "at": "q = (0, 0, 1/7)", "equivalent_wavevectors": 2, "frequency_cm-1": 49, "speed_km_per_s": 6.9, "lifetime_ps": 21, "percent_of_heat": 3.0}, {"branch": 3, "at": "q = (1/9, 1/5, 0)", "equivalent_wavevectors": 4, "frequency_cm-1": 79, "speed_km_per_s": 6.3, "lifetime_ps": 12, "percent_of_heat": 2.9}, {"branch": 2, "at": "q = (0, 1/5, 1/7)", "equivalent_wavevectors": 4, "frequency_cm-1": 47, "speed_km_per_s": 4.2, "lifetime_ps": 28, "percent_of_heat": 2.9}], "heat_capacity_weighted_anharmonic_linewidth_percent_of_frequency": 1.7, "cubic_forces_at_classical_thermal_displacements_percent_of_harmonic": 13, "four_phonon_percent_of_heat_carrying_phonons_scattering": 13, "tunnelling_percent_of_conductivity": 6}, "structure": {"cell": {"a": 4.791, "b": 8.01, "c": 6.94, "beta": 108.9}, "sites": [["Li", "2a", 0.1782, 0, 0.1754], ["Cr", "2a", 0.2161, 0.3645, 0.2287], ["P", "2a", 0.2082, 0.0812, 0.5852], ["P", "2a", 0.4021, 0.6847, 0.0219], ["O", "2a", 0.0629, 0.5431, 0.3573], ["O", "2a", 0.1313, 0.1712, 0.3819], ["O", "2a", 0.1854, 0.8291, 0.9776], ["O", "2a", 0.2492, 0.5165, 0.0111], ["O", "2a", 0.3944, 0.9273, 0.5864], ["O", "2a", 0.3952, 0.183, 0.1067], ["O", "2a", 0.4022, 0.2159, 0.7463]], "relaxed_in": "r²SCAN+U (U = 1 eV on Cr)", "starting_structure": "a measured one from the Crystallography Open Database"}, "ground_state": {"method": "r²SCAN+U", "program": "dft", "energy_above_hull_meV_per_atom": 0, "magnetic_order": "ferromagnetic", "kind_of_order_is_decided_in_this_method": false}, "notes_on_the_results": {"notes": ["The direction of the lowest principal value lies 19° from the normal to a and b.", "The conductivity would be 17% higher without four-phonon scattering, and unchanged in the relaxation-time approximation.", "Our own correction for the longest sound waves, which phono3py's mesh samples poorly, gives 20% of the conductivity.", "The grains' walls are taken to scatter every phonon. The conductivity in grains includes 0.36 W/(m K) of tunnelling, which was calculated again with the walls' scattering added to the modes' widths. The values by axis within one grain include tunnelling.", "Tunnelling isn't calculated again for the mean values without four-phonon scattering and with one isotope of each element, but is held at 0.36 W/(m K).", "By the fitted force constants, the lowest optical mode at Γ is 103 cm⁻¹, with 60% of its kinetic energy on O (17% on O6 and 12% on O2) and 31% on P (18% on P2 and 13% on P1); and the lowest mode of the waves that double the cell, at q = (0, 0, 1/2), is 70 cm⁻¹, with 54% of its kinetic energy on O (16% on O1 and 11% on O7), 26% on P (13% on P2 and 13% on P1) and 18% on Cr. A mode can be low because its atoms are heavy, so these shares needn't show which atom is held most loosely.", "A separate calculation of its harmonic spectrum, by frozen waves, found no imaginary mode at its own wavevectors.", "The remaining notes are on the crystal's structure and ground state.", "The magnetic order is undecided, since the lowest states are too close to rank with confidence.", "The gap depends on the order: in r²SCAN+U and on the same k-points, another state, with opposed spins and no net moment, has a gap that is 0.31 eV wider."]}, "run_times": {"this_property": ["Drawing of randomly displaced supercells: 4 s on 4 vCPUs (Intel Xeon).", "r²SCAN+U single point, 146 runs (spin-polarised): from 8 s (66 atoms, 4 k-points) to 41 s (110 atoms, 2×2×2 k-mesh) on 16 vCPUs (AMD EPYC), summing to 46 min.", "PBEsol+U single point (22 atoms, 40 k-points, spin-polarised): 31 s on 4 vCPUs (AMD EPYC).", "PBEsol+U single point (22 atoms, 144 k-points, spin-polarised): 23 s on 16 vCPUs (AMD EPYC).", "PBEsol+U relaxation (22 atoms, 40 k-points, spin-polarised, 7 steps): 18 s on 16 vCPUs (AMD EPYC).", "PBEsol+U single point with band energies, 3 runs (22 atoms, 144 k-points, spin-polarised): from 25 s (bands at 42 k-points) to 38 s (bands at 109 k-points) on 16 vCPUs (AMD EPYC), summing to 94 s.", "PBEsol+U DFPT permittivity and Born charges with their ground state (22 atoms, 60 k-points, further k-points of its own for the field's response, spin-polarised): 40 s on 16 vCPUs (AMD EPYC).", "phono3py and FourPhonon, phonon Boltzmann transport with three-phonon scattering and randomly sampled four-phonon processes, after a fit of force constants to given forces (22 atoms, 315 three-phonon q-points): 32 min on 16 vCPUs (AMD EPYC).", "Together these used 22 vCPU-hours."]}}